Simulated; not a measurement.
{"reaction": "Ga(SiCl3)Cl2 → GaCl2 + SiCl3", "what": "Loss of SiCl3 from dichloro(trichlorosilyl)gallium as a radical, in the gas", "ligands": {"SiCl3": "trichlorosilyl"}, "about": "Each species is calculated as one uncharged molecule in vacuum, in its lowest form found, whatever its form in a real solid, liquid or vapour. Molecules are chosen to fill series, and some have never been made.", "series": ["Loss of SiCl3 from M(SiCl3)Cl2 as a radical, in the gas", "Loss of X from GaCl2X as a radical, in the gas"], "method": {"program": "The DFT code, in Gaussian basis sets, with all electrons and scalar relativity (X2C).", "structures": "Shapes, conformers and spins were searched with the learned potential OrbMol-v2. The lowest few of each spin were then relaxed in PBE0-D3(BJ), which also gave the harmonic vibrations. That used x2c-TZVPPall on C and H, and the energies' basis on other atoms.", "energies": "Single points on those structures, each with a search for lower electronic states, in x2c-TZVPPall (quadruple zeta from K on) with added diffuse functions, and with no counterpoise correction. Open shells are unrestricted, and so is a singlet where that lowers it. Each species has the spin that is lowest in ωB97M-V, which is the main method. ωB97M(2) is a double hybrid.", "CCSD(T)": "On restricted Hartree–Fock orbitals, in x2c-TZVPPall, plus MP2's change on going to x2c-QZVPPall with added diffuse functions. Hf to Hg instead have cc-pwCVTZ-PP and cc-pwCVQZ-PP, with core potentials. The valence is correlated, with any shells just under it, and the rest is frozen. It isn't extrapolated to a complete basis.", "thermal_terms": "An ideal gas at 1 bar, of rigid rotors with PBE0-D3(BJ)'s unscaled harmonic vibrations. The entropy of modes under about 100 cm⁻¹ is damped by Grimme's formula. Only one conformer counts, so entropies and free energies of floppy molecules are rough. All the methods share these terms, and the spin–orbit shift.", "charges_and_bond_orders": "Intrinsic charges and spin populations come from the DFT code's own form of intrinsic atomic orbitals, and bond orders are Wiberg–Mayer indices in similar orbitals.", "spin_orbit_coupling": "Only degenerate radicals' first-order lowering is counted, from their PBE0 orbitals, or for a free atom from the DFT code's built-in PBE atom."}, "check_against_measurements": "This reaction counts as unchecked, as the check had too few cases like it. On 36 measured main-group bond enthalpies (nearly all to H, halogens or alkyls, and none of them to Ga or In), ωB97M-V is off by a mean of 10 kJ/mol (3.1%), and passes the marks that were set beforehand.", "check_of_the_search": "Of 139 random reactions that were searched again, with 2.5 times the effort and other random starts, 0 of 263 species and 2 of 32 saddles came out over 4 kJ/mol lower. The largest fall in a barrier was 41 kJ/mol (13%). The reaction enthalpies moved by a mean of 0.1 kJ/mol (0.04%). That leaves out 1 whose repeat hadn't ended.", "products_less_reactants": {"enthalpy_at_298_K_kJ_per_mol": {"ωB97M-V": 276.9, "PBE0-D3(BJ)": 265.7, "r²SCAN-D4": 254.4, "ωB97M(2)": 281.8, "CCSD(T)": 283.5}, "agreement": "The 5 values agree on its sign. They span 29 kJ/mol, or 11% of ωB97M-V's.", "its_parts_kJ_per_mol": {"ωB97M-V electronic energy": 283.1, "spin–orbit shift": 0.0, "PBE0-D3(BJ) zero-point energy": -4.8, "heating to 298 K": -1.4}, "PBE0-D3(BJ)_entropy_at_298_K_J_per_mol_K": 174, "ωB97M-V_Gibbs_energy_at_1_bar_kJ_per_mol": {"298 K": 225, "500 K": 187, "700 K": 149}, "D3(BJ)_dispersion's_part_of_PBE0's_value_kJ_per_mol": 11.7}, "the_broken_bond_in_PBE0-D3(BJ)": {"ligand": "SiCl3", "distances_Å": {"Ga–Si": 2.385}, "bond_order": 0.81, "relaxed_force_constant_N_per_m": 148, "ligand's_intrinsic_charge_e": 0.01, "ligand's_Bader_charge_e": -0.06, "electronic_energy_to_part_the_unrelaxed_fragments_kJ_per_mol": 273, "their_relaxation_afterwards_kJ_per_mol": {"the rest": -2, "the ligand": 0}}, "ceilings_on_the_rate": {"method": "A rough ceiling, as no path was searched: the equilibrium constant, times the rate at which the two products would rejoin if every collision of hard spheres 5 Å across did so, and at most kT/h. A barrier to rejoining, a change of spin or the need to line up makes the real rate lower, perhaps by powers of ten. It's the forward rate alone, in the high-pressure limit, so a small molecule at a reactor's pressure can be far slower, and a surface far faster. The rates aren't checked against measurements, and an error of 10 kJ/mol changes one 8-fold at 300 °C. The methods share their entropies, whose error can be tenfold too, and isn't in the spread.", "200 °C": {"log10_of_the_rate_per_s": {"ωB97M-V": -11.5, "PBE0-D3(BJ)": -10.3, "r²SCAN-D4": -9.0, "ωB97M(2)": -12.1, "CCSD(T)": -12.3}, "spread_across_methods_in_powers_of_ten": 3.2, "in_ωB97M-V": {"set_by": "the products' parting", "ΔH_kJ_per_mol": 274, "log10_of_the_prefactor_of_exp(−ΔH/RT)_per_s": 18.8}}, "300 °C": {"log10_of_the_rate_per_s": {"ωB97M-V": -6.1, "PBE0-D3(BJ)": -5.1, "r²SCAN-D4": -4.1, "ωB97M(2)": -6.6, "CCSD(T)": -6.8}, "spread_across_methods_in_powers_of_ten": 2.7, "in_ωB97M-V": {"set_by": "the products' parting", "ΔH_kJ_per_mol": 273, "log10_of_the_prefactor_of_exp(−ΔH/RT)_per_s": 18.7}}, "400 °C": {"log10_of_the_rate_per_s": {"ωB97M-V": -2.4, "PBE0-D3(BJ)": -1.5, "r²SCAN-D4": -0.6, "ωB97M(2)": -2.8, "CCSD(T)": -2.9}, "spread_across_methods_in_powers_of_ten": 2.3, "in_ωB97M-V": {"set_by": "the products' parting", "ΔH_kJ_per_mol": 271, "log10_of_the_prefactor_of_exp(−ΔH/RT)_per_s": 18.7}}}, "species": [{"species": "Ga(SiCl3)Cl2", "name": "dichloro(trichlorosilyl)gallium", "formula": "Cl5GaSi", "spin": "singlet", "starts_relaxed": {"by the learned potential": 24, "by DFT, until clearly higher": 4}, "in_PBE0-D3(BJ)": {"bonds_to_the_centre": [{"ligand": "SiCl3", "count": 1, "distances_Å": {"Ga–Si": 2.385}, "bond_order": 0.81, "relaxed_force_constant_N_per_m": 148, "ligand's_intrinsic_charge_e": 0.01}, {"ligand": "Cl", "count": 2, "distances_Å": {"Ga–Cl": 2.123}, "bond_order": 1.0, "relaxed_force_constant_N_per_m": 245, "ligand's_intrinsic_charge_e": -0.29}], "angles_degrees": {"Cl–Ga–Cl": [116], "Cl–Ga–Si": [121, 123]}, "centre's_charge_e": {"intrinsic": 0.57, "Bader": 1.19}, "dipole_moment_D": 1.22, "highest_filled_level_eV": -8.62, "orbital_gap_eV": 6.15, "zero_point_energy_kJ_per_mol": 23.3, "entropy_at_298_K_J_per_mol_K": 448, "strongest_harmonic_infrared_bands_[cm⁻¹,km/mol]": [[162, 24], [405, 94], [440, 74], [542, 44], [597, 276]], "atoms_Å": "Ga 0.000 0.000 0.000; Cl -0.358 1.920 3.026; Si -1.389 0.630 1.834; Cl -3.062 1.555 1.134; Cl -1.932 -0.998 2.923; Cl 0.563 1.412 -1.481; Cl 0.755 -1.967 -0.249"}}, {"species": "GaCl2", "name": "gallium dichloride", "formula": "Cl2Ga", "spin": "doublet", "⟨S²⟩_in_ωB97M-V": 0.754, "starts_relaxed": {"by the learned potential": 8, "by DFT, until clearly higher": 3}, "in_PBE0-D3(BJ)": {"bonds_to_the_centre": [{"ligand": "Cl", "count": 2, "distances_Å": {"Ga–Cl": 2.154}, "bond_order": 1.04, "relaxed_force_constant_N_per_m": 208, "ligand's_intrinsic_charge_e": -0.29}], "angles_degrees": {"Cl–Ga–Cl": [119]}, "centre's_charge_e": {"intrinsic": 0.58, "Bader": 1.1}, "centre's_intrinsic_spin_population": 0.69, "dipole_moment_D": 1.74, "highest_filled_level_eV": -7.15, "orbital_gap_eV": 2.98, "zero_point_energy_kJ_per_mol": 5.3, "entropy_at_298_K_J_per_mol_K": 302, "strongest_harmonic_infrared_bands_[cm⁻¹,km/mol]": [[113, 4], [363, 22], [412, 102]], "atoms_Å": "Ga 0.000 0.000 0.000; Cl -2.016 -0.518 0.554; Cl 1.107 -1.304 -1.309"}}, {"species": "SiCl3", "name": "trichlorosilyl radical", "formula": "Cl3Si", "smiles": "Cl[Si](Cl)Cl", "spin": "doublet", "⟨S²⟩_in_ωB97M-V": 0.752}], "run_times": ["search over shapes, conformers and spins, with the learned potential OrbMol-v2, 3 runs (3 to 7 atoms): 11 to 34 s each on 4 vCPUs (AMD EPYC).", "PBE0-D3(BJ) relaxations and vibrations, in the DFT code, 3 runs (3 to 7 atoms): 71 to 578 s each on 4 vCPUs (AMD EPYC).", "single points in four functionals, with PBE0's charges and bond orders, in the DFT code, 3 runs (3 to 7 atoms): 17 to 107 s each on 4 vCPUs (AMD EPYC).", "CCSD(T) in a triple-zeta basis, and MP2 in a quadruple-zeta one, in the DFT code (7 atoms): 80 s on 16 vCPUs (AMD EPYC).", "CCSD(T) in a triple-zeta basis, and MP2 in a quadruple-zeta one, in the DFT code (3 atoms): 15 s on 4 vCPUs (AMD EPYC).", "CCSD(T) in a triple-zeta basis, and MP2 in a quadruple-zeta one, in the DFT code (4 atoms): 16 s on 8 vCPUs (AMD EPYC).", "PBE0-D3(BJ) single points of the two unrelaxed fragments, in the DFT code (3 atoms): 9 s on 4 vCPUs (AMD EPYC)."]}